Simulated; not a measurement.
{"formula": "ZrV2", "space_group": "Fd-3m", "property": "relaxed structure and formation energy", "method": {"name": "r²SCAN", "program": "dft", "known_error": "On magnetic metals in our tests, it missed measured formation enthalpies by 0.08 eV per atom and volumes by 2% on average. Its competing phases and elements may have used one too. Put on one zero, their energies agreed within 0.13 meV per atom in nine of ten, but about one magnetic run in fifty ended in another state."}, "notes": ["A learned potential took the relaxation's first steps, and DFT finished it. No distortion of lower symmetry was looked for, except any that an order of spins or orbitals brings, so the crystal may be unstable against one.", "The hull is built from a list of measured and predicted phases of these elements, in the same method. Most of those were relaxed by a learned potential and then loosely by DFT, which in a few left the potential's cell as it was.", "In our tests the cohesive energies of 22 transition metals missed by 0.4 eV per atom on average, and a compound carries its elements' errors in proportion.", "The states at the Fermi level are averaged over about 0.1 eV.", "The formation energy is relative to ω-Zr (lower in r²SCAN than its usual form) and bcc V.", "A real form can lie above another if it is made at high pressure or temperature. DFT can also misrank two forms, as r²SCAN puts rutile above anatase, and hcp Co above bcc.", "r²SCAN can give a metal moments that are too large, or that the real one lacks, and can choose the wrong order."], "caution": "Some of these results are doubtful; see the notes after them.", "structure": {"origin_choice": 2, "cell": {"a": 7.42}, "sites": [["Zr", "8a", 0.125, 0.125, 0.125], ["V", "16d", 0.5, 0.5, 0.5]], "relaxed_in": "r²SCAN", "before_relaxation": {"source": "a measured one from the Crystallography Open Database", "space_group": "Fd-3m", "origin_choice": 2, "cell": {"a": 7.439}, "sites": [["Zr", "8a", 0.125, 0.125, 0.125], ["V", "16d", 0.5, 0.5, 0.5]]}}, "values": {"formation_energy_eV_per_atom": 0.063, "energy_above_hull_meV_per_atom": 63, "cohesive_energy_eV_per_atom": 4.95, "band_gap_eV": 0.0, "states_at_fermi_level_per_eV_per_atom": 1.42, "unenhanced_sommerfeld_coefficient_mJ_per_K2_per_mol_of_atoms": 3.34, "density_g_per_cm3": 6.28, "volume_Å3_per_atom": 17.02, "magnetic_order": "antiferromagnetic", "kind_of_order_is_decided_in_this_method": false, "net_moment_μB_per_formula_unit": 0.0, "dimensions_of_bonding": 3, "is_polar": false, "nearest_neighbours_Å": {"V–V": 2.62, "Zr–V": 3.08}, "neighbours": {"Zr": "12 V at 3.08 Å and 4 Zr at 3.21 Å", "V": "6 V at 2.62 Å and 6 Zr at 3.08 Å [icosahedron]"}, "lowest_mixture_of_other_formulas": [{"formula": "V", "share_of_atoms": 0.667}, {"formula": "Zr", "share_of_atoms": 0.333}], "energy_above_that_mixture_meV_per_atom": 63}, "measured": ["Measured at an unlisted temperature: a = 7.439 Å (Physica Status Solidi, Sectio A: Applied Research 31, 655, 1975; COD 1539828). The relaxed volume is 0.8% smaller.", "The measured bulk modulus is 135.1 GPa, at room temperature, by resonant ultrasound spectroscopy, on a polycrystal (Agosta, thesis, 2006).", "The measured isotropic Young's modulus is 54.5 GPa, in a crystal whose shear modes soften on cooling, at room temperature, by resonant ultrasound spectroscopy, on a polycrystal (Agosta, thesis, 2006).", "The measured Debye temperature is 230 K, from the room-temperature elastic constants, on a polycrystal (Agosta, thesis, 2006).", "Measured: Sommerfeld coefficient 16.5 mJ/(K²·mol of atoms) (Laves phase).", "Measured: band gap 0 eV (a metal, no gap).", "Measured: density 6.4 g/cm³.", "Measured: volume 17.09 Å³/atom (diffraction).", "Measured: volume 17.15 Å³/atom (diffraction)."], "notes_on_the_results": {"notes": ["Another structure of this formula, one from the Materials Project in space group P6_3/mmc, lies 15 meV per atom below the crystal. That structure has a formation energy of 0.048 eV per atom and 17.0 Å³ per atom, and is listed with 12 atoms in its primitive cell. On its own mesh of k-points, that structure's gap is zero in r²SCAN. The Materials Project or the COD lists a sample in that space group.", "The relaxed crystal is itself among the listed phases, one from the Materials Project, and the Materials Project or the COD lists a sample in its space group.", "The magnetic order is undecided, since the lowest states are too close to rank with confidence.", "In its magnetic order, a distortion strains the crystal by up to 0.3%, which is averaged out in the structure that is given."]}, "run_times": {"relaxation_and_ground_state": ["r²SCAN single point, 13 runs: from 6 s (6 atoms, 8×8×8 k-mesh, light settings) to 1.9 min (12 atoms, 216 k-points, spin-polarised, light settings) on 4 vCPUs, summing to 4.5 min.", "r²SCAN single point (6 atoms, 10×10×10 k-mesh, spin-polarised): 10 s on 16 vCPUs (AMD EPYC).", "r²SCAN relaxation, 2 runs (6 atoms, 7×7×7 k-mesh, 5 steps): 9 s and 13 s (spin-polarised) on 4 vCPUs.", "r²SCAN relaxation, 2 runs (6 atoms, 7×7×7 k-mesh, spin-polarised): 10 s (6 steps) and 12 s (7 steps) on 16 vCPUs (AMD EPYC).", "r²SCAN single point (12 atoms, 216 k-points, spin-polarised, light settings): 2.7 min on 4 vCPUs (Intel Xeon).", "r²SCAN single point with band energies (6 atoms, 10×10×10 k-mesh, bands at 326 k-points, spin-polarised): 15 s on 16 vCPUs (AMD EPYC).", "Together these used 43 vCPU-minutes."]}}